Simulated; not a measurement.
{"formula": "Cs5AsP4S12", "space_group": "P4_2/m", "property": "electric field gradients and quadrupole couplings", "method": {"name": "r²SCAN+rVV10", "program": "dft", "known_error": "In our tests on 74 crystals, 83 quadrupole couplings of various elements lay typically 10% from the measured ones, and within 25% four times in five, though small ones can be far off."}, "notes": ["The gradients are for atoms at rest. Vzz is the tensor's principal value of largest size. A coupling is the size of eQVzz/h, for the isotope's tabulated quadrupole moment Q (Stone, IAEA, INDC(NDS)-0833, 2021). A site's number counts its element's sites in the structure's order.", "The remaining notes are on the crystal's structure and ground state.", "The gap in r²SCAN+rVV10 is typically 20 to 30% too narrow, by our tests."], "caution": "Some of these results are doubtful; see the notes after them.", "structure": {"cell": {"a": 13.376, "c": 7.29}, "sites": [["Cs", "2a", 0, 0, 0], ["Cs", "4j", 0.3188, 0.3344, 0], ["Cs", "4j", 0.3255, 0.9623, 0], ["As", "2c", 0, 0.5, 0], ["P", "4j", 0.1113, 0.7444, 0], ["P", "4j", 0.2032, 0.6033, 0], ["S", "4j", 0.0324, 0.3105, 0], ["S", "4j", 0.3483, 0.6279, 0], ["S", "8k", 0.1447, 0.8169, 0.233], ["S", "8k", 0.1488, 0.5273, 0.225]], "relaxed_in": "r²SCAN+rVV10", "starting_structure": "a measured one from the Crystallography Open Database"}, "values": {"sites": {"Cs1": {"Vzz_1e21_V_per_m2": -8.27, "asymmetry": 0.69, "isotope": "133Cs", "quadrupole_coupling_size_MHz": 0.686, "highest_NQR_line_MHz": 0.14}, "Cs2": {"Vzz_1e21_V_per_m2": 4.65, "asymmetry": 0.77, "isotope": "133Cs", "quadrupole_coupling_size_MHz": 0.386, "highest_NQR_line_MHz": 0.078}, "Cs3": {"Vzz_1e21_V_per_m2": 6.21, "asymmetry": 0.63, "isotope": "133Cs", "quadrupole_coupling_size_MHz": 0.515, "highest_NQR_line_MHz": 0.106}, "As": {"Vzz_1e21_V_per_m2": 2.76, "asymmetry": 0.68, "Vzz_axis": "at right angles to c", "isotope": "75As", "quadrupole_coupling_size_MHz": 20.7, "highest_NQR_line_MHz": 11.1}, "P1": {"Vzz_1e21_V_per_m2": 1.94, "asymmetry": 0.43}, "P2": {"Vzz_1e21_V_per_m2": -2.97, "asymmetry": 0.95}, "S1": {"Vzz_1e21_V_per_m2": -16.3, "asymmetry": 0.9, "isotope": "33S", "quadrupole_coupling_size_MHz": 27.3, "highest_NQR_line_MHz": 15.4}, "S2": {"Vzz_1e21_V_per_m2": 18.3, "asymmetry": 0.03, "isotope": "33S", "quadrupole_coupling_size_MHz": 30.7, "highest_NQR_line_MHz": 15.4}, "S3": {"Vzz_1e21_V_per_m2": 18.7, "asymmetry": 0.22, "isotope": "33S", "quadrupole_coupling_size_MHz": 31.4, "highest_NQR_line_MHz": 15.8}, "S4": {"Vzz_1e21_V_per_m2": -14.7, "asymmetry": 0.97, "isotope": "33S", "quadrupole_coupling_size_MHz": 24.7, "highest_NQR_line_MHz": 14.1}}}, "ground_state": {"method": "r²SCAN+rVV10", "program": "dft", "energy_above_hull_meV_per_atom": 0, "magnetic_order": "none"}, "notes_on_the_results": {"notes": ["By Löwdin's projections, As's p orbital along the axis of Vzz holds 0.81 electrons, and the two across it 0.85 each on average. These counts move charge from anions to cations, so they compare only between sites with like neighbours, and to about 0.03 electron. In our tests an imbalance of under 0.2 electron followed the gradient poorly.", "Where the asymmetry is near 1, Vzz's sign and axis say little."]}, "run_times": {"this_property": ["r²SCAN+rVV10 single point with electric field gradients (44 atoms, 45 k-points): 28 s on 16 vCPUs (AMD EPYC).", "r²SCAN+rVV10 single point (44 atoms, 45 k-points): 43 s on 16 vCPUs (AMD EPYC).", "Together these used 19 vCPU-minutes."]}}